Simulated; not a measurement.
{"formula": "InAl3N4", "space_group": "Cm", "property": "surface energy and band edges", "of": {"face": "(0 0 1)", "terminations": ["Al, with N at 0.55 Å and N at 1.01 Å beneath it as cut", "In, with N at 1.31 Å beneath it as cut"]}, "method": {"name": "r²SCAN on a slab, with HSE06 for the band edges that are marked so", "program": "dft", "known_error": "In our tests on ten faces, ionisation energies were on average 0.4 eV off in HSE06 and 0.8 in r²SCAN, and up to 1.1 and 1.7 too low (MgO), and seven faces' affinities 0.3 and 0.4 eV off on average, and up to 0.9 and 1.2; the surface energy is untested."}, "notes": ["The band edges given are the crystal's own.", "The surface stress is rough: in our test on one face of a metal, it went from 0.8 to 1.9 N/m with the mesh and the thickness.", "The cut breaks 10.6 In–N (2.11 to 2.12 Å) and 5.3 Al–N (1.98 Å) bonds per nm², for the two new faces together.", "The slab's two sides differ, so its energy and stress are their means, and any pair of numbers is in the order of the terminations.", "The slab is bare and stoichiometric. A learned potential (PET-OMat) chose its cut and starting positions, from which r²SCAN relaxed it, with its middle held. A reconstruction may have been missed.", "The remaining notes are on the crystal's structure and ground state.", "The gap in r²SCAN is typically 20 to 30% too narrow, by our tests."], "caution": "Some of these results are doubtful; see the notes after them.", "structure": {"cell": {"a": 11.774, "b": 3.202, "c": 5.575, "beta": 117.84}, "sites": [["In", "2a", 0, 0, 0], ["Al", "2a", 0.2443, 0, 0.5813], ["Al", "2a", 0.4968, 0, 0.5036], ["Al", "2a", 0.7546, 0, 0.0932], ["N", "2a", 0.2037, 0, 0.2049], ["N", "2a", 0.4232, 0, 0.734], ["N", "2a", 0.6861, 0, 0.6944], ["N", "2a", 0.9375, 0, 0.2983]], "relaxed_in": "r²SCAN", "starting_structure": "an ordered model of a disordered alloy, made by putting other elements into a structure from the Materials Project or the Crystallography Open Database and relaxing it with the learned potential PET-OMat", "slab": {"atoms": 40, "thickness_A": 24.6, "surface_cell": {"a": 3.2, "b": 6.1, "gamma": 74.8}}}, "values": {"mean_surface_energy_J_per_m2": 2.46, "ionisation_energy_eV": [5.49, 4.68], "electron_affinity_eV": [2.75, 1.93], "ionisation_energy_hse06_eV": [5.94, 4.81], "electron_affinity_hse06_eV": [2.44, 1.3], "work_function_eV": [5.16, 4.34], "mean_tensile_surface_stress_averaged_over_directions_N_per_m": 1.0, "outer_atoms_move_out_from_slab_middle_A": [{"Al": -0.44}, {"In": -0.07}]}, "ground_state": {"method": "r²SCAN", "program": "dft", "energy_above_hull_meV_per_atom": 85, "magnetic_order": "none"}, "notes_on_the_results": {"notes": ["Relaxing moves In atoms by up to 1.1 Å, so the values are of a face that has rearranged, and may no longer end as it was cut.", "The slab has no gap, because its faces have states of their own or charge passes between them. Moments or a larger reconstruction could open a gap and lower the energy.", "HSE06 was run on a mesh that is coarse for a slab with no gap, so its band edges are less sure.", "HSE06 changes the step in potential across the face by 0.5 eV, far more than usual, so its band edges are less sure.", "Another cut of this face, which the learned potential puts about as low or lower, wasn't calculated to the end or failed a check."]}, "run_times": {"this_property": ["The learned potential PET-OMat, first guess at the structure, which DFT may not use (8 atoms): 11 s on 4 vCPUs (AMD EPYC).", "The learned potential PET-OMat, screening and relaxations of candidate slabs, 4 runs (at most 128 atoms): from 52 s (1 face) to 4.5 min (14 faces) on 16 vCPUs, summing to 7.6 min.", "r²SCAN relaxation in a fixed cell, 7 runs (cell with vacuum): from 9 s (24 atoms, 15 k-points, 5 steps) to 72 s (40 atoms, 72 k-points, 5 steps) on 16 vCPUs (AMD EPYC), summing to 3.4 min.", "r²SCAN single point, 17 runs: from 13 s (24 atoms, 28 k-points, cell with vacuum) to 1.7 min (40 atoms, 153 k-points, cell with vacuum) on 16 vCPUs (AMD EPYC), summing to 10 min.", "r²SCAN single point, 6 runs: from 8 s (8 atoms, 126 k-points) to 17 s (32 atoms, 10 k-points, cell with vacuum) on 4 vCPUs (AMD EPYC), summing to 67 s.", "r²SCAN single point with band energies, 2 runs (cell with vacuum): 28 s (48 atoms, 27 k-points, bands at 23 k-points) and 73 s (88 atoms, 8 k-points, bands at 22 k-points) on 16 vCPUs (AMD EPYC).", "r²SCAN single point with band energies, 2 runs (8 atoms, bands at 1 k-point): 6 s (80 k-points) and 7 s (108 k-points) on 4 vCPUs (AMD EPYC).", "HSE06 single point with band energies (8 atoms, 108 k-points, bands at 1 k-point): 12 s on 16 vCPUs (Intel Xeon).", "HSE06 single point, 3 runs (cell with vacuum): from 2.8 min (32 atoms, 10 k-points) to 11 min (56 atoms, 6 k-points) on 16 vCPUs (AMD EPYC), summing to 19 min.", "Together these used 11 vCPU-hours.", "These runs were for 5 cuts of its faces together."]}}